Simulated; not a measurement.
{"formula": "CsYGeI6", "space_group": "P312", "property": "spin–orbit splittings at the band edges", "method": {"name": "r²SCAN with spin–orbit coupling", "program": "dft", "known_error": "In our tests on 11 semiconductors with no atom heavier than tellurium, r²SCAN's split-off energies were typically 5% under the measured ones (in Carrier and Wei, arXiv:cond-mat/0403409), while its gaps are usually too narrow, and its spin splittings have had only one test against measurement (Sakano et al., arXiv:1205.3005)."}, "notes": ["The bands, and so the gap, were made self-consistent with spin–orbit coupling, with no atom moved.", "Coordinates of k are in the reciprocal axes of the conventional cell.", "The remaining notes are on the crystal's structure and ground state.", "The gap of a halide in r²SCAN+rVV10 is typically 25 to 35% too narrow, by our tests.", "With spin–orbit coupling a gap in r²SCAN+rVV10 is usually too narrow, so it needn't be nearer the real one than the gap without."], "structure": {"cell": {"a": 7.715, "c": 8.451}, "sites": [["Cs", "1a", 0, 0, 0], ["Y", "1d", "1/3", "2/3", 0.5], ["Ge", "1f", "2/3", "1/3", 0.5], ["I", "6l", 0.368, 0.003, 0.7059]], "relaxed_in": "r²SCAN+rVV10", "starting_structure": "a calculated one from the Alexandria database"}, "values": {"r²SCAN_gap_without_the_coupling_eV": 3.28, "r²SCAN_gap_with_the_coupling_eV": 3.1, "valence_top_at": "H", "conduction_bottom_at": "near k = (0.33, 0.33, 0.33)", "valence_spin_splitting_meV": 140, "conduction_spin_splitting_meV": 30}, "ground_state": {"method": "r²SCAN+rVV10", "program": "dft", "energy_above_hull_meV_per_atom": 48, "magnetic_order": "none"}, "notes_on_the_results": {"notes": ["Without the coupling, neither edge is a threefold level that lies clear of the other bands, so no split-off energy is given.", "Spins at the valence edge: the band's two branches lie 138 meV apart, with their spins along [0 0 1]. The edge is a valley away from the k-points at which time reversal makes them meet, so it has no linear coefficient. Of such points the band comes nearest to the edge at M, 83 meV lower, near which its branches part by 2αk, with α of 0.43 eV Å roughly along [0 1 0], 0.31 along [2 1 0], and 0.12 at right angles to both.", "Spins at the conduction edge: the band's two branches lie 30 meV apart, with their spins along [0 0 1]. The edge is a valley away from the k-points at which time reversal makes them meet, so it has no linear coefficient. Of such points the band comes nearest to the edge at M, 125 meV higher, near which its branches part by 2αk, with α of 0.32 eV Å roughly along [0 1 0], 0.13 along [2 1 0], and next to nothing at right angles to both."]}, "run_times": {"this_property": ["r²SCAN single point, 2 runs (9 atoms): 15 s (3×3×3 k-mesh) and 32 s (5×5×5 k-mesh) on 4 vCPUs (Intel Xeon).", "r²SCAN single point with band energies, 2 runs (9 atoms, 3×3×3 k-mesh): 46 s (bands at 31 k-points) and 53 s (bands at 40 k-points) on 4 vCPUs (Intel Xeon).", "r²SCAN+SOC single point with band energies (9 atoms, 3×3×3 k-mesh, with a search for the band edges over many further k-points): 73 s on 16 vCPUs (Intel Xeon).", "Together these used 29 vCPU-minutes."]}}